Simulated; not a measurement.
{"formula": "LiMgBi", "space_group": "F-43m", "property": "band gap under pressure", "method": {"name": "r²SCAN+rVV10, from cells of slightly less and more volume with the shape and atoms relaxed, at 0 K", "program": "dft", "known_error": "In our tests of r²SCAN on nine mostly stiff crystals without moments, the gap's dE/d ln V was on average 1.0 eV from the measured one and its dE/dP 7 meV per GPa, though a soft crystal's error per GPa can be many times that."}, "notes": ["The remaining notes are on the crystal's structure and ground state.", "The ground state's two gaps alone don't show whether spin–orbit coupling has inverted the bands.", "Without spin–orbit coupling, the gap in r²SCAN+rVV10 of a compound of Pb, Bi or Po can be far wider than the real one, as it is in PbTe and Bi₂Te₃.", "With spin–orbit coupling a gap in r²SCAN+rVV10 is usually too narrow, unless the bands are inverted, so it needn't be nearer the real one than the gap without."], "caution": "Some of these results are doubtful; see the notes after them.", "structure": {"cell": {"a": 6.751}, "sites": [["Li", "4a", 0, 0, 0], ["Mg", "4b", 0.5, 0.5, 0.5], ["Bi", "4c", 0.25, 0.25, 0.25]], "relaxed_in": "r²SCAN+rVV10", "starting_structure": "a calculated one from the Materials Project"}, "values": {"gap_slope_with_pressure_meV_per_GPa": 127, "gap_slope_with_log_volume_eV": -4.54, "least_direct_gap_slope_with_log_volume_eV": -4.54, "hydrostatic_bulk_modulus_GPa": 35.7}, "ground_state": {"method": "r²SCAN+rVV10", "program": "dft", "energy_above_hull_meV_per_atom": 0, "band_gap_eV": 1.1, "band_gap_with_spin_orbit_eV": 0.53, "magnetic_order": "none"}, "notes_on_the_results": {"notes": ["With 2% less and more volume (steps of 0.02 in ln V), and the shape and atoms relaxed, the pressure changes by +0.74 and −0.69 GPa, which is a bulk modulus of 35.7 GPa.", "The r²SCAN+rVV10 gap changes by +92 meV when squeezed and by −90 meV when stretched, so dE/d ln V is −4.54 eV and dE/dP is 127.0 meV per GPa.", "The gap stays direct, so the least direct gap has nearly the same slope.", "Spin–orbit coupling more than halves the gap in r²SCAN+rVV10, so these values, which leave it out, may be far off."]}, "run_times": {"this_property": ["r²SCAN+rVV10 relaxation in a fixed cell, 3 runs (3 atoms, 8×8×8 k-mesh, 1 step): 7 s each on 4 vCPUs (AMD EPYC), summing to 21 s.", "r²SCAN+rVV10 single point with band energies, 3 runs (3 atoms, 5×5×5 k-mesh, bands at 20 k-points): 5 s each on 4 vCPUs (AMD EPYC), summing to 15 s.", "Together these used 2.4 vCPU-minutes."]}}